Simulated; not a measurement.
{"material": "amorphous SiO₂/largely crystalline HfO₂ with an oxide layer of Pr", "family": "dipole layers between amorphous silica and largely crystalline hafnia", "design": {"dopant": "Pr", "codopant": null, "share": 50}, "added_cations_1e14_per_cm2": {"Pr": 7.26}, "method": "Learned potentials made this structure. NEP89 quenched the two films, and PET-MAD relaxed them, and then, with every mass set to 25 u, melted the middle of the stack at 5000 K, held it at 3200 K for 4.5 ps, cooled it to 1400 K in 9 ps and then to 100 K, and relaxed it. r²SCAN in our DFT code at 500 eV (PAW, Γ point, dipole correction) then relaxed it for up to 12 steps, towards 0.12 eV/Å. Atoms tagged 0 stayed where the potentials put them, and those tagged 2 moved as one body. The undoped stacks' and crystalline oxides' values were calculated beforehand in our DFT code, with the same PAW files. A threshold shift is the vacuum step of a blank, which is the same stack with a layer of HfO₂, less this stack's. The learned potential is poor for open 4f shells, so it melted La in place of Pr, and only the DFT relaxation tells the two apart. There Pr is trivalent, with its 4f electrons held in the core, so their levels are left out of the gap.", "check_against_measurements": "This method missed its check: for six elements, differences between mean shifts were 0.32 V off, where 0.25 was allowed and predicting no change gives 0.44. That supports a large change's direction, and not its size. The other quantities are unchecked. No measured shift was compared for Pr.", "limits": "There is no silicon channel, gate metal or fixed charge, and the layer was put at the interface by hand. The potentials have no explicit long-range electrostatics. PET-MAD's energies favour large dipoles more than r²SCAN's do, so it probably exaggerates differences between layers. The slab's free faces can set its gap. The melt's height is fixed by an assumed volume for each oxide, which the added thickness mostly repeats.", "note": "This is one small glass. Its step scatters from glass to glass by 0.6 to 1.2 V, depending on the layer, so only the mean of many is a prediction. A state's shares are as our DFT code divides it among the atoms, and another division would give other shares.", "caution": "Some of these results are doubtful; see the notes after them.", "zero_of_the_shifts": "The blank only adds HfO₂ to HfO₂, which should shift nothing, yet its vacuum step lies 0.26 ± 0.05 V from that of the stack with no layer, for an unknown cause. So the zero of these shifts is unsure by about that much, and those from the blank were mostly more negative than the measured ones.", "threshold_shift_of_all_cells_V": {"mean": -0.682, "standard_error": 0.071, "cells": 128, "mean_from_the_stack_with_no_layer": -0.417}, "r2SCAN": {"vacuum_step_hafnia_less_silica_eV": -0.629, "slab_gap_eV": 4.248, "highest_filled_state_shares": {"Si": 0.0, "O": 0.96, "Hf": 0.04, "Pr": 0.0}, "lowest_empty_state_shares": {"Si": 0.01, "O": 0.43, "Hf": 0.27, "Pr": 0.29}, "threshold_shift_V": -1.346, "largest_force_left_eV_per_angstrom": 0.069, "dopants": {"Pr": {"effective_coordination_number": 5.69, "oxygen_bond_angstrom": 2.411, "share_of_its_oxygens_on_Si": 0.5, "share_of_its_oxygens_on_Hf": 0.53}}, "Si_O_Si_bridges": 43, "oxygens_on_one_Si": 11, "O_O_bonds": 0}, "structure_from_the_learned_potentials": {"cell_angstrom": [10.5, 10.5, 30.0], "elements": "Si Si O O O Si O Si Si O O Si O O Si O O O O O O Si O O Si Si Si Si O O O Si O O O O Si O Si O O O O O Si O O O Si O O Si O Si O O Si O O O Si O Si O O O O O Si O Si O O O O Hf O Hf O Hf O O Hf O Hf Hf O O Hf O O O Hf O Hf O Hf O O O Hf O Hf O Hf Hf O Hf O O O O O O O O O O O O Hf O O O O Hf Hf O O Hf O O O Hf Hf Hf O Hf O O Hf O O O O Pr O Pr O O O O O O O Pr O O Pr Pr Pr Pr Pr O", "tags": "01101100010001111011011010111101100111011111110010010011101000001100010021211111222212222112121221111122111221211121212122121212122221222111221111111111111111111111", "positions_angstrom": [[5.265, 9.789, 6.465], [7.594, 5.735, 9.498], [0.393, 9.562, 18.821], [4.364, 3.748, 6.87], [8.6, 5.064, 10.615], [0.047, 0.418, 12.843], [2.082, 4.79, 7.52], [4.171, 7.804, 8.478], [0.012, 1.104, 7.192], [3.545, 9.596, 11.989], [4.382, 6.175, 8.198], [0.307, 8.926, 6.2], [2.952, 1.602, 7.675], [7.167, 8.915, 12.099], [8.104, 7.774, 11.337], [0.164, 9.405, 13.268], [7.912, 2.996, 12.842], [5.263, 8.869, 7.842], [10.026, 3.058, 11.282], [5.492, 9.731, 14.095], [6.665, 4.502, 8.99], [2.96, 0.609, 11.792], [1.792, 2.938, 9.407], [0.81, 10.486, 6.303], [6.21, 8.487, 13.361], [8.231, 9.89, 6.437], [2.038, 5.616, 12.144], [3.827, 8.074, 11.627], [3.778, 2.051, 11.836], [4.991, 0.929, 15.828], [0.596, 0.721, 8.69], [8.625, 2.251, 11.633], [7.871, 2.268, 19.991], [3.448, 6.298, 5.829], [4.139, 8.991, 5.539], [0.683, 5.444, 11.3], [4.173, 10.439, 14.845], [7.617, 2.262, 10.303], [2.056, 1.378, 9.008], [1.385, 0.973, 12.091], [9.098, 8.233, 10.097], [1.838, 5.327, 13.715], [6.943, 6.832, 10.536], [3.132, 4.555, 11.561], [10.113, 4.495, 10.574], [4.652, 3.872, 13.585], [1.498, 8.148, 5.409], [10.365, 4.466, 8.996], [10.16, 1.029, 15.709], [6.758, 9.815, 5.778], [2.825, 8.132, 7.62], [6.338, 3.13, 9.8], [8.307, 6.558, 8.29], [2.994, 7.885, 6.012], [4.151, 7.937, 10.07], [2.846, 0.53, 10.108], [4.327, 3.546, 12.049], [8.932, 0.849, 6.829], [0.078, 1.477, 14.158], [9.318, 9.075, 5.511], [3.603, 5.219, 7.09], [0.397, 2.699, 7.081], [4.455, 2.186, 7.476], [5.073, 0.924, 6.639], [5.649, 3.766, 11.151], [8.781, 6.963, 12.551], [5.297, 2.321, 8.875], [10.45, 8.149, 7.618], [1.056, 3.74, 8.19], [2.563, 7.148, 12.034], [9.045, 8.014, 8.448], [8.076, 9.159, 7.87], [2.005, 5.646, 24.531], [3.371, 9.283, 15.704], [9.001, 5.646, 24.528], [0.371, 6.196, 17.428], [8.983, 4.709, 20.918], [3.574, 10.485, 20.191], [2.964, 2.86, 15.938], [9.02, 8.615, 19.101], [8.994, 2.836, 24.587], [2.0, 0.395, 24.537], [0.252, 1.687, 24.165], [0.256, 0.434, 22.582], [8.703, 2.929, 18.306], [9.007, 9.525, 23.068], [9.006, 0.397, 24.539], [0.251, 3.16, 22.779], [3.753, 6.936, 24.163], [5.06, 1.526, 20.239], [3.64, 8.78, 18.874], [5.502, 8.086, 24.59], [7.111, 5.377, 20.325], [5.498, 0.395, 24.524], [2.065, 9.52, 17.437], [7.261, 0.428, 22.581], [2.004, 4.273, 23.06], [5.213, 6.301, 19.353], [5.887, 8.314, 17.287], [7.445, 7.356, 19.843], [6.964, 0.693, 20.51], [9.059, 9.962, 20.833], [8.998, 4.271, 23.062], [7.239, 5.682, 22.581], [0.381, 5.345, 20.35], [3.796, 3.117, 20.567], [9.916, 2.387, 16.557], [5.496, 4.275, 23.064], [2.005, 2.838, 24.588], [10.482, 4.378, 18.543], [2.003, 8.088, 24.589], [1.231, 7.838, 16.476], [1.944, 9.656, 20.985], [1.866, 6.29, 19.187], [7.257, 8.406, 22.778], [7.541, 4.66, 18.496], [5.498, 5.644, 24.542], [9.972, 6.869, 19.254], [3.741, 0.426, 22.576], [2.036, 4.27, 20.934], [5.504, 9.517, 23.06], [5.495, 2.836, 24.588], [2.061, 5.335, 16.78], [3.754, 8.402, 22.771], [8.671, 8.372, 17.195], [3.748, 1.686, 24.157], [3.556, 5.693, 18.353], [3.75, 3.15, 22.763], [5.526, 4.21, 20.967], [7.252, 6.935, 24.165], [0.256, 8.406, 22.768], [0.257, 5.683, 22.576], [7.245, 3.156, 22.769], [0.401, 0.418, 20.43], [0.256, 6.939, 24.159], [2.005, 9.524, 23.062], [3.757, 5.679, 22.579], [5.633, 8.275, 19.21], [7.189, 9.914, 18.973], [5.406, 9.566, 20.876], [7.248, 1.689, 24.159], [9.008, 8.086, 24.591], [2.32, 1.683, 20.471], [10.291, 1.786, 19.169], [1.024, 0.41, 16.371], [6.961, 10.291, 16.587], [6.85, 4.645, 15.287], [2.109, 2.856, 14.028], [6.994, 7.644, 14.494], [2.928, 0.604, 18.305], [3.227, 0.707, 13.789], [4.989, 7.551, 12.696], [7.23, 2.051, 17.263], [4.59, 5.842, 16.602], [3.766, 3.752, 18.646], [5.302, 3.216, 16.237], [9.009, 10.441, 15.469], [9.202, 0.772, 11.989], [3.076, 6.787, 15.182], [7.111, 5.045, 13.168], [7.137, 6.368, 16.772], [9.553, 8.08, 14.719], [1.644, 2.583, 17.826], [9.507, 6.059, 16.017]]}, "structure_after_r2SCAN": {"cell_angstrom": [10.5, 10.5, 30.0], "elements": "Si Si O O O Si O Si Si O O Si O O Si O O O O O O Si O O Si Si Si Si O O O Si O O O O Si O Si O O O O O Si O O O Si O O Si O Si O O Si O O O Si O Si O O O O O Si O Si O O O O Hf O Hf O Hf O O Hf O Hf Hf O O Hf O O O Hf O Hf O Hf O O O Hf O Hf O Hf Hf O Hf O O O O O O O O O O O O Hf O O O O Hf Hf O O Hf O O O Hf Hf Hf O Hf O O Hf O O O O Pr O Pr O O O O O O O Pr O O Pr Pr Pr Pr Pr O", "tags": "01101100010001111011011010111101100111011111110010010011101000001100010021211111222212222112121221111122111221211121212122121212122221222111221111111111111111111111", "positions_angstrom": [[5.265, 9.789, 6.465], [7.552, 5.76, 9.487], [-0.072, 9.698, 18.648], [4.364, 3.748, 6.87], [8.549, 5.109, 10.608], [-0.093, 0.412, 12.728], [2.082, 4.79, 7.52], [4.171, 7.804, 8.478], [0.012, 1.104, 7.192], [3.512, 9.675, 11.949], [4.382, 6.175, 8.198], [0.307, 8.926, 6.2], [2.952, 1.602, 7.675], [6.981, 8.974, 12.041], [7.954, 7.827, 11.309], [0.027, 9.429, 13.23], [7.837, 3.02, 12.847], [5.263, 8.869, 7.842], [9.971, 3.125, 11.325], [5.24, 9.814, 14.038], [6.665, 4.502, 8.99], [2.845, 0.673, 11.784], [1.791, 2.938, 9.403], [0.81, 10.486, 6.303], [5.999, 8.58, 13.305], [8.231, 9.89, 6.437], [1.955, 5.754, 12.035], [3.706, 8.152, 11.59], [3.48, 2.239, 11.727], [4.606, 1.035, 15.727], [0.596, 0.721, 8.69], [8.553, 2.295, 11.633], [7.382, 2.41, 19.8], [3.448, 6.298, 5.829], [4.139, 8.991, 5.539], [0.601, 5.546, 11.213], [3.868, 10.521, 14.731], [7.582, 2.312, 10.292], [2.056, 1.378, 9.008], [1.22, 0.941, 11.928], [9.014, 8.249, 10.104], [1.721, 5.392, 13.583], [6.842, 6.856, 10.478], [3.13, 4.801, 11.427], [10.052, 4.534, 10.557], [4.459, 3.912, 13.526], [1.498, 8.148, 5.409], [10.365, 4.466, 8.996], [9.775, 1.211, 15.497], [6.758, 9.815, 5.778], [2.825, 8.132, 7.62], [6.299, 3.158, 9.807], [8.307, 6.558, 8.29], [2.994, 7.885, 6.012], [4.088, 7.953, 10.056], [2.854, 0.534, 10.09], [4.182, 3.658, 11.974], [8.932, 0.849, 6.829], [-0.123, 1.557, 13.978], [9.318, 9.075, 5.511], [3.603, 5.219, 7.09], [0.397, 2.699, 7.081], [4.455, 2.186, 7.476], [5.073, 0.924, 6.639], [5.571, 3.778, 11.146], [8.561, 7.014, 12.556], [5.297, 2.321, 8.875], [10.45, 8.149, 7.618], [1.056, 3.74, 8.19], [2.378, 7.316, 11.977], [9.045, 8.014, 8.448], [8.076, 9.159, 7.87], [1.476, 5.81, 24.338], [2.96, 9.407, 15.515], [8.472, 5.809, 24.335], [-0.06, 6.326, 17.278], [8.468, 4.869, 20.728], [3.071, 10.618, 20.021], [2.532, 2.978, 15.74], [8.544, 8.768, 18.931], [8.465, 3.0, 24.394], [1.47, 0.559, 24.344], [-0.277, 1.851, 23.972], [-0.273, 0.597, 22.389], [8.239, 3.081, 18.113], [8.478, 9.688, 22.875], [8.476, 0.56, 24.346], [-0.278, 3.324, 22.586], [3.224, 7.099, 23.97], [4.554, 1.667, 20.086], [3.147, 8.929, 18.68], [4.973, 8.249, 24.398], [6.587, 5.527, 20.132], [4.969, 0.559, 24.331], [1.603, 9.672, 17.284], [6.731, 0.592, 22.388], [1.474, 4.437, 22.867], [4.722, 6.473, 19.199], [5.41, 8.478, 17.085], [6.967, 7.491, 19.59], [6.464, 0.846, 20.314], [8.553, 10.11, 20.644], [8.469, 4.434, 22.869], [6.71, 5.846, 22.388], [-0.122, 5.499, 20.176], [3.274, 3.239, 20.394], [9.489, 2.582, 16.305], [4.967, 4.439, 22.871], [1.476, 3.001, 24.395], [10.023, 4.51, 18.365], [1.474, 8.251, 24.396], [0.788, 7.983, 16.291], [1.435, 9.797, 20.798], [1.394, 6.432, 19.022], [6.728, 8.57, 22.586], [7.046, 4.802, 18.321], [4.969, 5.807, 24.349], [9.497, 7.02, 19.061], [3.212, 0.59, 22.383], [1.519, 4.411, 20.751], [4.974, 9.681, 22.867], [4.966, 2.999, 24.395], [1.641, 5.485, 16.637], [3.225, 8.566, 22.578], [8.232, 8.574, 17.014], [3.219, 1.85, 23.964], [3.09, 5.809, 18.197], [3.221, 3.314, 22.57], [4.993, 4.364, 20.774], [6.723, 7.099, 23.972], [-0.273, 8.57, 22.576], [-0.272, 5.847, 22.383], [6.716, 3.319, 22.576], [-0.093, 0.577, 20.23], [-0.274, 7.103, 23.966], [1.475, 9.687, 22.869], [3.228, 5.843, 22.387], [5.15, 8.442, 18.997], [6.702, 10.071, 18.78], [4.904, 9.705, 20.686], [6.719, 1.853, 23.966], [8.479, 8.249, 24.398], [1.787, 1.824, 20.288], [9.787, 1.895, 18.924], [0.572, 0.571, 16.258], [6.597, 10.444, 16.407], [6.501, 4.787, 15.211], [1.82, 2.953, 13.754], [6.788, 7.794, 14.46], [2.445, 0.758, 18.15], [3.029, 0.819, 13.597], [4.831, 7.578, 12.665], [6.797, 2.195, 17.071], [4.195, 5.939, 16.472], [3.26, 3.87, 18.473], [4.882, 3.374, 16.067], [8.609, 10.641, 15.226], [9.071, 0.776, 11.868], [2.677, 6.957, 15.092], [6.993, 5.072, 13.128], [6.727, 6.538, 16.659], [9.203, 8.269, 14.69], [1.176, 2.725, 17.6], [9.076, 6.206, 15.884]]}, "notes_on_the_results": {"known_limit": "Where our DFT code holds a lanthanide's 4f shell in the core, it uses pslibrary's PAW files with an added f projector. That projector was set by agreement with VASP, so a repeat in VASP isn't wholly independent. "}, "run_times": ["melt and quench of 2 cells with the learned potential PET-MAD, 64 runs (164 atoms): 1,977 to 4,476 s each on 4 vCPUs (AMD EPYC, Intel Xeon).", "r²SCAN relaxation in our DFT code, 128 runs (164 atoms): 141 to 1,120 s each on 16 vCPUs (AMD EPYC, Intel Xeon).", "HSE06 single point in our DFT code, 4 runs (164 atoms): 504 to 854 s each on 16 vCPUs (AMD EPYC, Intel Xeon)."]}